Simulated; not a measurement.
{"formula": "TlBe2PuF8", "space_group": "R-3", "property": "refractive index and optical absorption", "method": {"name": "r²SCAN by independent particles, moved to HSE06's gap, without excitons, local fields, phonons or spin–orbit coupling", "program": "dft", "known_error": "In our test on PbTe, whose gap spin–orbit coupling nearly closes, this method falsely made it a solar cell of 28% efficiency."}, "notes": ["Spin–orbit coupling, which is left out, splits a partly filled f shell, and may change the gap and this spectrum markedly.", "The onsets share the error of HSE06's gap. We have no test on such magnets, and in our tests on four magnetic dioxides of actinides HSE06 missed the measured gap by 0.3 eV on average.", "Coordinates of k are in the reciprocal axes of the conventional cell.", "The remaining notes are on the crystal's structure and ground state.", "A partly filled 5f shell has several states in r²SCAN, and a calculation can end in one that is up to 0.1 eV per atom above the lowest, with another gap and another ranking of the magnetic orders.", "r²SCAN puts the filled 5f levels of plutonium too high and the empty ones too low, so the real gap may be much wider than r²SCAN's, as it was by 1.5 to 2 eV in our tests of three dioxides.", "The ground state's two gaps alone don't show whether spin–orbit coupling has inverted the bands.", "With spin–orbit coupling a gap in r²SCAN is usually too narrow, unless the bands are inverted, so it needn't be nearer the real one than the gap without.", "r²SCAN can choose the wrong magnetic order, or give one to a crystal that really has none."], "caution": "Some of these results are doubtful; see the notes after them.", "structure": {"cell": {"a": 4.973, "c": 25.203}, "sites": [["Tl", "3a", 0, 0, 0], ["Be", "6c", 0, 0, 0.2493], ["Pu", "3b", 0, 0, 0.5], ["F", "6c", 0, 0, 0.308], ["F", "18f", -0.0047, 0.2887, 0.2244]], "relaxed_in": "r²SCAN", "starting_structure": "a calculated one from the Alexandria database"}, "values": {"refractive_index_at_long_wavelengths": 1.5, "electronic_permittivity": 2.26, "refractive_index_at_589_nm": 1.51, "refractive_index_at_589_nm_by_polarisation": {"across c": 1.51, "along c": 1.52}, "birefringence_at_long_wavelengths": 0.005, "birefringence_at_589_nm": 0.005, "abbe_number": 73, "onset_of_direct_absorption_at_1_per_μm_eV": 6.53, "onset_above_band_gap_eV": 2.74, "onset_of_direct_absorption_at_10_per_μm_eV": 6.93, "direct_absorption_at_589_nm_per_μm": 0, "efficiency_of_an_ideal_solar_cell_0.5_μm_thick_by_direct_absorption_percent": 0.0}, "ground_state": {"method": "r²SCAN", "program": "dft", "energy_above_hull_meV_per_atom": 74, "magnetic_order": "ferromagnetic", "kind_of_order_is_decided_in_this_method": false}, "notes_on_the_results": {"notes": ["Spin–orbit coupling takes much of r²SCAN's gap, so this spectrum, which lacks it, may be far from the real one.", "Every transition is moved up by 2.76 eV, which makes the least direct gap 3.80 eV, as in HSE06. That is also its band gap, to within 0.02 eV.", "The transition across r²SCAN's least direct gap, at the zone-boundary point k = (0, 0.5, 1), is forbidden or nearly so: its Kane energy 2|p|²/m is under 0.01 eV. No transition at that point up to 3.0 eV higher has a mean Kane energy of 1 eV.", "Direct absorption that is under 1 per μm, but can still matter in a thick piece, begins at the least direct gap of 3.80 eV.", "Some polarisation reaches 1 per μm at 3.81 eV, but from 3.83 to 6.41 eV none does, and only at 6.56 eV do they all. By axis, it is first reached at 3.81 eV across c and 6.56 eV along c. In between, the strongest absorption falls back to 0.00 per μm, at 4.24 eV.", "Up to 11 eV, the mean ε₂, smoothed by 0.1 eV, has peaks of 0.59 at 7.1 eV, 0.87 at 8.2 eV and 3.2 at 9.6 eV.", "The shift exceeds the gap that it corrects, so the strength of the absorption near the edge is uncertain. Where that absorption is strong, the index is uncertain too, even at long wavelengths. In a magnet one shift for all transitions is crude, and those within an ion's own shell, which colour many such crystals, are missing. With Tl and Pu, spin–orbit coupling could lower the edge by anything from almost nothing to about 1.2 eV, and no value from this spectrum is corrected for that. If p, d or f levels of Tl and Pu form a band edge, spin–orbit coupling mixes them, which can brighten a weak or forbidden transition, though not one that parity forbids, and can shrink the spread between polarisations. r²SCAN misplaces the f levels of Pu, so the transitions from or to them are unreliable.", "A weaker band lies below the main absorption, and the onset at 1 per μm may be either's.", "The remaining notes are on the crystal's structure and ground state.", "The ground state's moments on plutonium are the spins alone, without the orbital moments that spin–orbit coupling brings. The real moments on plutonium, and their order, may be quite different, or they may vanish.", "The magnetic order is undecided, since the lowest states are too close to rank with confidence."]}, "run_times": {"this_property": ["HSE06 single point with band energies, 2 runs (12 atoms, 49 k-points, bands at 4 k-points, spin-polarised): 77 s to 3.8 min each on 16 vCPUs (Intel Xeon).", "PBEsol+U single point, 2 runs (12 atoms, 16 k-points, spin-polarised): 8 to 17 s each on 4 vCPUs (Intel Xeon).", "PBEsol+U search for the lowest filling of the orbitals (12 atoms, 16 k-points, spin-polarised, light settings): 73 s on 4 vCPUs (Intel Xeon).", "r²SCAN single point with independent-particle optics, 2 runs (12 atoms, 256 k-points, spin-polarised): 23 s (1 k-point for the optics, 29 empty bands) and 4.3 min (51 empty bands, k·p interpolation between the k-points) on 16 vCPUs (Intel Xeon).", "Together these used 2.7 vCPU-hours."]}}